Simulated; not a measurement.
{"formula": "CsTlF3", "space_group": "Fm-3m", "property": "electronic permittivity and Born charges", "method": {"name": "HSE06 perturbation theory, with the ions held, on the structure from r²SCAN", "program": "dft", "known_error": "In our tests of HSE06 on 19 crystals without moments, the electronic permittivity was typically 2% from the measured one, and at worst 35% too low."}, "notes": ["The indices and the reflectance, at normal incidence, hold well below the gap and above the vibrations, and the polarisability is by Clausius and Mossotti's relation.", "Tensors have x along a and y in the plane of a and b, and a Born tensor is that of the atom at its site's listed position, with a row for each direction of the field. An element's sites are numbered in the structure's order.", "The values leave out spin–orbit coupling.", "The remaining notes are on the crystal's structure and ground state.", "The gap of a halide in r²SCAN is typically 25 to 35% too narrow, by our tests."], "caution": "Some of these results are doubtful; see the notes after them.", "values": {"electronic_permittivity": 2.7, "refractive_index": 1.64, "principal_refractive_indices": [1.645, 1.645, 1.645], "birefringence": 0.0, "reflectance_below_the_gap": 0.059, "electronic_polarisability_Å3_per_formula_unit": 9.49, "electronic_permittivity_tensor": [[2.7, 0, 0], [0, 2.7, 0], [0, 0, 2.7]], "born_charges_e": [{"site": "Cs", "mean": 1.32}, {"site": "Tl1", "mean": 3.56}, {"site": "Tl2", "mean": 1.71}, {"site": "F", "mean": -1.32, "tensor": [[-2.18, 0, 0], [0, -0.89, 0], [0, 0, -0.89]]}]}, "structure": {"cell": {"a": 9.574}, "sites": [["Cs", "8c", 0.25, 0.25, 0.25], ["Tl", "4a", 0, 0, 0], ["Tl", "4b", 0.5, 0.5, 0.5], ["F", "24e", 0.2269, 0, 0]], "relaxed_in": "r²SCAN", "starting_structure": "a calculated one from the Materials Project"}, "ground_state": {"method": "r²SCAN", "program": "dft", "energy_above_hull_meV_per_atom": 0, "magnetic_order": "none"}, "notes_on_the_results": {"notes": ["The structure's stability wasn't tested in HSE06. In r²SCAN a vibration at Γ is imaginary, at 56i cm⁻¹."]}, "run_times": {"this_property": ["HSE06 single point (10 atoms, 16 k-points): 6 s on 16 vCPUs (AMD EPYC).", "HSE06 DFPT permittivity and Born charges with their ground state (10 atoms, 16 k-points, 32-point k-mesh for the field's response in a reduced basis, 600-point k-mesh for the sum of the electric susceptibility, 2×2×2 k-mesh for the exact exchange in that response): 10 min on 16 vCPUs (AMD EPYC).", "Together these used 2.8 vCPU-hours."]}}